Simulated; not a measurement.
{"material": "Zr₃Cu₄Si₂ on Si(111)", "family": "metallic compounds on silicon and germanium", "design": {"semiconductor": "Si", "face": "(111)", "contact": "Zr3Cu4Si2"}, "name": "Zr₃Cu₄Si₂ on Si(111)", "semiconductor": "Si", "semiconductor_face": "(111)", "contact": "Zr3Cu4Si2", "contact_structure": "relaxed from COD 1539121", "contact_space_group": "P-62m", "spin": "none, so any magnetic order is left out", "terminating_element": null, "segregated_element": null, "method": "Periodic cells of alternating semiconductor and contact, each with two interfaces and its own orientation of the contact, which takes the strain. The learned potential PET-MAD chose each cell's endings and arrangement. Our DFT code then relaxed all but the semiconductor's middle in r²SCAN (PAW, 480 eV). A barrier joins r²SCAN's Fermi level to the bulk's HSE06 band edges through the electrostatic potential in that middle, with spin–orbit coupling in the valence edge. It and the interface energy are means of the cell's two interfaces. The interface energy is against the bulk semiconductor and the strained contact, whose strain energy is the learned potential's, at the chemical potentials given, which are in the middle of any range that is left free, and against the pure element for any added atoms. That with no reservoir has each cell at the potentials that favour it least, of those that the two crystals allow. A relaxation has settled once its forces are under 0.12 eV/Å and the next step promises under 0.03 eV, or once they are under 0.35 eV/Å and two steps have gained under 0.03 eV.", "check_against_measurements": {"summary": "This method failed its comparison with measurements on such contacts. Against published barriers of 12 compound contacts on Si and Ge, half of them sputtered nitrides and most with one reading, it was 0.30 eV off (root mean square). The difference between two contacts was 0.36 eV off, which is worse than the 0.26 eV of predicting none, and had the right sign in only 7 of 18 pairs that differ by 0.2 eV or more. Three of the nitrides, including the worst miss, had an amorphous layer at the interface, which the calculation lacks, but it fails without them too. SiGe and interface energies are unchecked. So these values are this method's, and aren't known to be a real contact's.", "properties": {}}, "notes": ["every interface is clean and at 0 K; the search lets the outer 3 to 4 Å of each crystal mix, which for a reactive metal can take up most or all of the contact, as that may be only 11 Å thick", "the search is short and can miss the lowest arrangement, and the barriers have no image lowering or band bending", "the k-mesh is shifted to leave out the zone's centre, so states at a band's very edge aren't sampled; a negative barrier means that the Fermi level lies in the band, and its size is rough", "VASP supplied the band edges' small steps from the k-mesh to the true extrema, and the spin–orbit shift"], "caution": "Some of these results are doubtful; see the notes after them.", "electron_barrier_eV": 0.04, "hole_barrier_eV": 1.08, "hse06_band_gap_eV": 1.12, "interface_energy_J_per_m2": 0.53, "interface_energy_with_no_reservoir_J_per_m2": 1.42, "values_are": "means over the cells", "cells_without_a_result": 0, "barrier_standard_error_eV": 0.1, "barrier_standard_error_is": "from the 0.14 eV by which such a contact's cells usually scatter", "chemical_potentials_against_the_elements_eV": {"Si": 0.0, "Zr": -0.85, "Cu": -0.64}, "cells": [{"contact_face": "(10-10)", "contact_strains_percent": [5.2, -3.6], "area_angstrom2": 51.3, "formula": "Cu20Si72Zr18", "electron_barrier_eV": 0.08, "hole_barrier_eV": 1.04, "interface_energy_J_per_m2": 0.24, "rough_electron_barriers_at_the_semiconductors_upper_and_lower_faces_from_the_field_in_its_middle_eV": [-0.03, 0.19], "depth_of_the_deepest_atom_whose_bonding_differs_from_the_bulks_angstrom": 3.9, "k_mesh": [4, 4, 1], "largest_force_eV_per_angstrom": 0.055, "relaxation_settled": true, "thickest_mixed_layer_angstrom": 0.4, "contact_atoms": 50, "contact_atoms_over_3.6_angstrom_from_the_semiconductors": 32, "structure_from_the_learned_potential": {"lattice_angstrom": [[7.693, 0.0, 0.0], [-3.846, 6.662, 0.0], [0.907, 2.761, 38.282]], "species": ["Cu", "Cu", "Si", "Si", "Zr", "Zr", "Si", "Si", "Zr", "Zr", "Cu", "Cu", "Si", "Si", "Si", "Si", "Si", "Si", "Si", "Si", "Si", "Si", "Si", "Si", "Si", "Si", "Si", "Si", "Si", "Si", "Si", "Si", "Si", "Si", "Si", "Si", "Si", "Si", "Si", "Si", "Si", "Si", "Si", "Si", "Si", "Si", "Si", "Si", "Si", "Si", "Si", "Si", "Si", "Si", "Si", "Si", "Si", "Si", "Si", "Si", "Si", "Si", "Si", "Si", "Si", "Si", "Si", "Si", "Zr", "Zr", "Si", "Si", "Si", "Si", "Cu", "Cu", "Si", "Si", "Zr", "Zr", "Zr", "Zr", "Si", "Si", "Cu", "Cu", "Zr", "Zr", "Cu", "Cu", "Cu", "Cu", "Cu", "Cu", "Si", "Si", "Zr", "Zr", "Zr", "Zr", "Si", "Si", "Cu", "Cu", "Zr", "Zr", "Cu", "Cu", "Cu", "Cu"], "cartesian_positions_angstrom": [[3.754, 2.161, -15.627], [1.831, 5.492, -15.627], [-0.196, 4.323, -15.078], [1.728, 0.992, -15.078], [4.795, 4.982, -14.732], [6.718, 1.65, -14.731], [2.643, 5.962, -13.498], [4.566, 2.631, -13.498], [1.898, 3.31, -13.492], [-0.025, 6.642, -13.492], [-1.067, 3.819, -12.929], [0.856, 0.488, -12.929], [-0.04, 2.192, -11.533], [-1.963, 5.523, -11.533], [3.756, 2.164, -11.33], [1.833, 5.496, -11.33], [5.717, 3.296, -10.632], [3.794, 6.626, -10.632], [1.818, 3.267, -10.557], [-0.105, 6.598, -10.557], [-3.825, 6.672, -8.265], [-1.902, 3.34, -8.264], [0.01, 6.666, -8.21], [1.933, 3.334, -8.21], [5.794, 1.121, -7.472], [3.87, 4.452, -7.472], [0.005, 4.442, -7.454], [1.929, 1.11, -7.454], [1.923, 1.11, -5.104], [0.0, 4.442, -5.104], [5.77, 1.11, -5.104], [3.846, 4.442, -5.104], [3.846, 2.221, -4.318], [1.923, 5.552, -4.318], [0.0, 2.221, -4.318], [-1.923, 5.552, -4.318], [3.846, 2.221, -1.963], [1.923, 5.552, -1.963], [0.0, 2.221, -1.963], [-1.923, 5.552, -1.963], [-1.923, 3.331, -1.178], [-3.846, 6.662, -1.178], [1.923, 3.331, -1.178], [0.0, 6.662, -1.178], [-1.923, 3.331, 1.178], [-3.846, 6.662, 1.178], [1.923, 3.331, 1.178], [0.0, 6.662, 1.178], [0.0, 4.442, 1.963], [1.923, 1.11, 1.963], [3.846, 4.442, 1.963], [5.77, 1.11, 1.963], [0.0, 4.442, 4.318], [1.923, 1.11, 4.318], [3.846, 4.442, 4.318], [5.77, 1.11, 4.318], [1.923, 5.552, 5.104], [3.846, 2.221, 5.104], [-1.923, 5.552, 5.104], [0.0, 2.221, 5.104], [-1.944, 5.547, 7.435], [-0.021, 2.216, 7.436], [1.918, 5.557, 7.475], [3.841, 2.226, 7.475], [-1.893, 3.355, 8.246], [0.03, 0.023, 8.246], [-0.055, 6.638, 8.331], [1.868, 3.306, 8.332], [3.869, 2.237, 10.202], [1.946, 5.566, 10.202], [-1.59, 3.527, 10.567], [0.335, 0.193, 10.567], [-0.831, 6.195, 10.588], [1.091, 2.863, 10.588], [6.596, 1.59, 11.739], [4.669, 4.918, 11.74], [4.55, 0.414, 12.207], [2.625, 3.744, 12.208], [-0.059, 4.418, 12.563], [1.865, 1.085, 12.563], [2.818, 6.075, 13.589], [4.742, 2.743, 13.589], [-0.312, 2.05, 14.007], [-2.236, 5.381, 14.007], [-0.074, 6.629, 14.462], [1.849, 3.297, 14.463], [1.196, 0.699, 15.843], [-0.727, 4.03, 15.843], [4.036, 4.56, 15.837], [5.96, 1.229, 15.837], [3.52, 2.04, 15.826], [1.597, 5.371, 15.825], [-0.095, 6.617, 17.212], [1.828, 3.286, 17.212], [-2.24, 5.379, 17.695], [-0.316, 2.048, 17.695], [4.72, 2.732, 18.06], [2.797, 6.063, 18.06], [1.84, 1.071, 19.111], [-0.083, 4.402, 19.111], [4.493, 0.384, 19.482], [2.57, 3.715, 19.482], [6.624, 1.612, 19.964], [4.7, 4.943, 19.964], [4.074, 2.361, 21.348], [2.151, 5.692, 21.348], [-0.759, 6.234, 21.353], [1.164, 2.902, 21.353], [-1.29, 3.705, 21.326], [0.634, 0.374, 21.326]]}, "structure_relaxed_in_r2scan": {"lattice_angstrom": [[7.693, 0.0, 0.0], [-3.846, 6.662, 0.0], [0.906, 2.781, 38.281]], "species": ["Cu", "Cu", "Si", "Si", "Zr", "Zr", "Si", "Si", "Zr", "Zr", "Cu", "Cu", "Si", "Si", "Si", "Si", "Si", "Si", "Si", "Si", "Si", "Si", "Si", "Si", "Si", "Si", "Si", "Si", "Si", "Si", "Si", "Si", "Si", "Si", "Si", "Si", "Si", "Si", "Si", "Si", "Si", "Si", "Si", "Si", "Si", "Si", "Si", "Si", "Si", "Si", "Si", "Si", "Si", "Si", "Si", "Si", "Si", "Si", "Si", "Si", "Si", "Si", "Si", "Si", "Si", "Si", "Si", "Si", "Zr", "Zr", "Si", "Si", "Si", "Si", "Cu", "Cu", "Si", "Si", "Zr", "Zr", "Zr", "Zr", "Si", "Si", "Cu", "Cu", "Zr", "Zr", "Cu", "Cu", "Cu", "Cu", "Cu", "Cu", "Si", "Si", "Zr", "Zr", "Zr", "Zr", "Si", "Si", "Cu", "Cu", "Zr", "Zr", "Cu", "Cu", "Cu", "Cu"], "cartesian_positions_angstrom": [[3.763, 2.138, -15.63], [1.84, 5.469, -15.631], [-0.2, 4.302, -15.097], [1.723, 0.97, -15.097], [4.781, 4.968, -14.75], [6.704, 1.637, -14.75], [2.633, 5.947, -13.508], [4.556, 2.616, -13.508], [1.906, 3.301, -13.496], [-0.017, 6.632, -13.496], [-1.064, 3.823, -12.962], [0.859, 0.492, -12.962], [-0.028, 2.195, -11.549], [-1.952, 5.526, -11.549], [3.764, 2.164, -11.336], [1.841, 5.496, -11.336], [5.72, 3.298, -10.638], [3.796, 6.629, -10.638], [1.822, 3.268, -10.552], [-0.101, 6.599, -10.552], [-3.815, 6.674, -8.269], [-1.891, 3.343, -8.269], [0.021, 6.669, -8.209], [1.944, 3.338, -8.209], [5.804, 1.126, -7.472], [3.88, 4.457, -7.472], [0.014, 4.446, -7.451], [1.937, 1.114, -7.451], [1.923, 1.11, -5.104], [0.0, 4.442, -5.104], [5.77, 1.11, -5.104], [3.846, 4.442, -5.104], [3.846, 2.221, -4.318], [1.923, 5.552, -4.318], [0.0, 2.221, -4.318], [-1.923, 5.552, -4.318], [3.846, 2.221, -1.963], [1.923, 5.552, -1.963], [0.0, 2.221, -1.963], [-1.923, 5.552, -1.963], [-1.923, 3.331, -1.178], [-3.846, 6.662, -1.178], [1.923, 3.331, -1.178], [0.0, 6.662, -1.178], [-1.923, 3.331, 1.178], [-3.846, 6.662, 1.178], [1.923, 3.331, 1.178], [0.0, 6.662, 1.178], [0.0, 4.442, 1.963], [1.923, 1.11, 1.963], [3.846, 4.442, 1.963], [5.77, 1.11, 1.963], [0.0, 4.442, 4.318], [1.923, 1.11, 4.318], [3.846, 4.442, 4.318], [5.77, 1.11, 4.318], [1.923, 5.552, 5.104], [3.846, 2.221, 5.104], [-1.923, 5.552, 5.104], [0.0, 2.221, 5.104], [-1.926, 5.564, 7.431], [-0.003, 2.232, 7.431], [1.925, 5.583, 7.466], [3.848, 2.252, 7.466], [-1.88, 3.378, 8.26], [0.043, 0.046, 8.26], [-0.045, 6.67, 8.353], [1.878, 3.339, 8.353], [3.868, 2.257, 10.245], [1.945, 5.587, 10.245], [-1.581, 3.53, 10.577], [0.343, 0.197, 10.577], [-0.809, 6.21, 10.625], [1.114, 2.878, 10.625], [6.566, 1.574, 11.748], [4.641, 4.904, 11.749], [4.531, 0.412, 12.234], [2.607, 3.743, 12.235], [-0.063, 4.422, 12.562], [1.86, 1.09, 12.562], [2.815, 6.077, 13.605], [4.738, 2.746, 13.605], [-0.322, 2.046, 14.012], [-2.245, 5.376, 14.012], [-0.096, 6.619, 14.486], [1.826, 3.287, 14.486], [1.164, 0.687, 15.85], [-0.759, 4.018, 15.85], [4.036, 4.543, 15.835], [5.959, 1.212, 15.835], [3.503, 2.028, 15.825], [1.58, 5.359, 15.825], [-0.113, 6.623, 17.208], [1.81, 3.292, 17.208], [-2.252, 5.368, 17.7], [-0.328, 2.037, 17.7], [4.707, 2.724, 18.064], [2.784, 6.055, 18.064], [1.837, 1.064, 19.099], [-0.086, 4.395, 19.099], [4.483, 0.369, 19.482], [2.56, 3.7, 19.482], [6.613, 1.606, 19.962], [4.69, 4.938, 19.962], [4.056, 2.354, 21.355], [2.132, 5.685, 21.355], [-0.774, 6.222, 21.346], [1.149, 2.89, 21.346], [-1.298, 3.694, 21.31], [0.625, 0.363, 21.31]]}}, {"contact_face": "(0001)", "contact_strains_percent": [5.2, 5.2], "area_angstrom2": 38.4, "formula": "Cu11Si54Zr16", "electron_barrier_eV": 0.01, "hole_barrier_eV": 1.11, "interface_energy_J_per_m2": 0.82, "depth_of_the_deepest_atom_whose_bonding_differs_from_the_bulks_angstrom": 4.0, "k_mesh": [6, 6, 1], "largest_force_eV_per_angstrom": 0.098, "relaxation_settled": true, "thickest_mixed_layer_angstrom": 2.0, "contact_atoms": 33, "contact_atoms_over_3.6_angstrom_from_the_semiconductors": 15, "structure_from_the_learned_potential": {"lattice_angstrom": [[0.0, 6.662, 0.0], [-5.77, -3.331, 0.0], [-0.009, -0.028, 37.818]], "species": ["Cu", "Cu", "Cu", "Si", "Si", "Zr", "Zr", "Zr", "Si", "Si", "Si", "Si", "Si", "Si", "Zr", "Zr", "Si", "Si", "Si", "Si", "Si", "Si", "Si", "Si", "Si", "Si", "Si", "Si", "Si", "Si", "Si", "Si", "Si", "Si", "Si", "Si", "Si", "Si", "Si", "Si", "Si", "Si", "Si", "Si", "Si", "Si", "Si", "Si", "Si", "Si", "Si", "Si", "Zr", "Zr", "Si", "Si", "Si", "Si", "Si", "Si", "Zr", "Zr", "Zr", "Si", "Si", "Cu", "Cu", "Cu", "Zr", "Zr", "Zr", "Cu", "Si", "Si", "Cu", "Cu", "Cu", "Zr", "Zr", "Zr", "Cu"], "cartesian_positions_angstrom": [[-1.518, 5.324, -15.302], [-0.008, 2.681, -15.299], [-4.245, 1.977, -15.296], [-3.847, 4.438, -15.129], [-1.923, 1.107, -15.127], [-5.756, -3.155, -13.342], [-3.703, -0.102, -13.34], [-2.079, 3.253, -13.348], [-3.925, 2.149, -11.887], [-0.021, 2.33, -11.879], [-1.816, 5.511, -11.888], [-2.607, 3.696, -10.581], [-5.089, -2.906, -10.58], [-3.816, -0.803, -10.579], [-1.923, 1.101, -10.348], [-5.758, 1.119, -10.298], [-1.937, 3.335, -8.287], [-5.746, -3.311, -8.29], [-3.832, -0.023, -8.289], [-1.915, 1.11, -7.469], [-5.76, 1.11, -7.466], [-3.838, 4.442, -7.439], [-1.923, 1.11, -5.104], [-3.846, -2.221, -5.104], [0.0, 4.442, -5.104], [0.0, 2.221, -4.318], [-1.923, -1.11, -4.318], [-3.846, 2.221, -4.318], [0.0, 2.221, -1.963], [-1.923, -1.11, -1.963], [-3.846, 2.221, -1.963], [-3.846, 0.0, -1.178], [0.0, 6.662, -1.178], [-1.923, 3.331, -1.178], [-3.846, 0.0, 1.178], [0.0, 6.662, 1.178], [-1.923, 3.331, 1.178], [-1.923, 1.11, 1.963], [-3.846, -2.221, 1.963], [0.0, 4.442, 1.963], [-1.923, 1.11, 4.318], [-3.846, -2.221, 4.318], [0.0, 4.442, 4.318], [0.0, 2.221, 5.104], [-1.923, -1.11, 5.104], [-3.846, 2.221, 5.104], [-5.781, -1.12, 7.434], [-1.94, 5.538, 7.469], [-3.856, 2.206, 7.47], [-5.781, -3.321, 8.263], [-1.919, 3.308, 8.293], [-3.877, -0.025, 8.292], [-1.824, 5.579, 10.312], [-3.964, 2.225, 10.316], [-5.78, -2.421, 10.5], [-4.514, -0.342, 10.586], [-1.296, 3.0, 10.588], [-3.793, 4.43, 11.742], [-1.988, 1.104, 11.759], [-5.781, 1.136, 12.043], [-5.773, -3.156, 13.288], [-3.757, -0.1, 13.312], [-2.032, 3.238, 13.317], [-1.94, 1.074, 15.143], [-3.846, 4.405, 15.146], [-4.236, 1.983, 15.25], [-1.552, 5.318, 15.251], [-5.778, -0.728, 15.261], [-5.777, -2.929, 17.033], [-2.311, 3.079, 17.033], [-3.474, -0.252, 17.034], [-5.778, 1.073, 17.031], [-1.93, 1.078, 18.903], [-3.856, 4.408, 18.903], [-5.778, -0.66, 18.897], [-1.512, 5.275, 18.897], [-4.275, 1.943, 18.897], [-5.777, -2.907, 20.774], [-2.326, 3.072, 20.775], [-3.462, -0.261, 20.774], [-5.778, 1.078, 20.736]]}, "structure_relaxed_in_r2scan": {"lattice_angstrom": [[0.0, 6.662, 0.0], [-5.77, -3.331, 0.0], [0.004, -0.123, 37.933]], "species": ["Cu", "Cu", "Cu", "Si", "Si", "Zr", "Zr", "Zr", "Si", "Si", "Si", "Si", "Si", "Si", "Zr", "Zr", "Si", "Si", "Si", "Si", "Si", "Si", "Si", "Si", "Si", "Si", "Si", "Si", "Si", "Si", "Si", "Si", "Si", "Si", "Si", "Si", "Si", "Si", "Si", "Si", "Si", "Si", "Si", "Si", "Si", "Si", "Si", "Si", "Si", "Si", "Si", "Si", "Zr", "Zr", "Si", "Si", "Si", "Si", "Si", "Si", "Zr", "Zr", "Zr", "Si", "Si", "Cu", "Cu", "Cu", "Zr", "Zr", "Zr", "Cu", "Si", "Si", "Cu", "Cu", "Cu", "Zr", "Zr", "Zr", "Cu"], "cartesian_positions_angstrom": [[-1.46, 5.36, -15.364], [0.043, 2.771, -15.34], [-4.208, 2.022, -15.39], [-3.787, 4.489, -15.166], [-1.874, 1.173, -15.18], [-5.705, -3.128, -13.406], [-3.618, -0.038, -13.426], [-2.018, 3.279, -13.328], [-3.908, 2.171, -11.92], [0.079, 2.338, -11.999], [-1.784, 5.609, -11.92], [-2.798, 3.873, -10.55], [-5.178, -2.97, -10.604], [-3.734, -0.565, -10.621], [-1.837, 1.314, -10.404], [-5.846, 1.033, -10.328], [-1.912, 3.306, -8.273], [-5.772, -3.364, -8.317], [-3.83, -0.032, -8.3], [-1.916, 1.07, -7.459], [-5.769, 1.071, -7.445], [-3.848, 4.403, -7.454], [-1.923, 1.11, -5.104], [-3.846, -2.221, -5.104], [0.0, 4.442, -5.104], [0.0, 2.221, -4.318], [-1.923, -1.11, -4.318], [-3.846, 2.221, -4.318], [0.0, 2.221, -1.963], [-1.923, -1.11, -1.963], [-3.846, 2.221, -1.963], [-3.846, 0.0, -1.178], [0.0, 6.662, -1.178], [-1.923, 3.331, -1.178], [-3.846, 0.0, 1.178], [0.0, 6.662, 1.178], [-1.923, 3.331, 1.178], [-1.923, 1.11, 1.963], [-3.846, -2.221, 1.963], [0.0, 4.442, 1.963], [-1.923, 1.11, 4.318], [-3.846, -2.221, 4.318], [0.0, 4.442, 4.318], [0.0, 2.221, 5.104], [-1.923, -1.11, 5.104], [-3.846, 2.221, 5.104], [-5.858, -1.15, 7.449], [-2.03, 5.503, 7.473], [-3.963, 2.159, 7.431], [-5.851, -3.392, 8.252], [-1.964, 3.293, 8.321], [-3.944, -0.05, 8.295], [-1.653, 5.35, 10.451], [-3.822, 2.395, 10.201], [-5.704, -2.471, 10.528], [-4.127, -0.146, 10.737], [-1.026, 2.876, 10.534], [-3.779, 4.476, 11.841], [-1.996, 1.016, 11.683], [-5.609, 1.038, 12.229], [-5.743, -3.204, 13.297], [-3.589, -0.168, 13.506], [-2.058, 3.142, 13.282], [-1.852, 1.064, 15.217], [-3.795, 4.353, 15.2], [-4.152, 1.961, 15.334], [-1.502, 5.257, 15.291], [-5.72, -0.766, 15.328], [-5.713, -2.968, 17.108], [-2.246, 3.048, 17.112], [-3.405, -0.289, 17.114], [-5.724, 1.044, 17.058], [-1.875, 1.037, 18.971], [-3.796, 4.384, 18.97], [-5.722, -0.679, 18.946], [-1.442, 5.24, 18.947], [-4.228, 1.904, 18.947], [-5.704, -2.927, 20.855], [-2.268, 3.03, 20.843], [-3.387, -0.306, 20.842], [-5.727, 1.046, 20.789]]}}], "notes_on_the_results": {"notes": ["at electron barriers under 0.11 eV the Fermi level is inside r²SCAN's own conduction band, whose electrons may hold the barrier up", "in 1 of its 2 cells the two crystals have mixed, so the interface isn't abrupt: the barrier there is that of the mixed layer found, and not of the contact's own crystal and face, and the interface energy includes the heat of that reaction, as far as this thin cell and short search let it go", "the search could add or remove atoms at the chemical potentials given, as if from a reservoir, and the interface energy includes what that gained; had the two crystals been their only source, with pure elements left over, the same cells would give 1.42 J/m², or less if those elements reacted in turn"]}, "run_times": ["structure search with the learned potential PET-MAD, 2 runs (81 to 110 atoms): 548 to 774 s each on 16 vCPUs (AMD EPYC).", "r²SCAN relaxation in our DFT code, 2 runs (81 to 110 atoms): 53 to 115 s each on 16 vCPUs (AMD EPYC).", "r²SCAN single point in our DFT code (110 atoms): 391 s on 16 vCPUs (AMD EPYC).", "r²SCAN single point in our DFT code (81 atoms): 99 s on 16 vCPUs (AMD EPYC)."]}